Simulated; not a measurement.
{"formula": "Zr2VGa2", "space_group": "P4/mbm", "property": "altermagnetism and spin splitting", "method": {"name": "r²SCAN", "program": "dft", "known_error": "Its classing of a given order agreed with a second analysis for all 137 antiferromagnets in our tests, so it is as sure as the calculated order and structure."}, "notes": ["In the calculated order, spins are opposed in all of the V–V pairs at 3.80 Å and in none at 4.93 Å. The real crystal's pattern can be another.", "The remaining notes are on the crystal's structure and ground state.", "r²SCAN can give a metal moments that are too large, or that the real one lacks, and can choose the wrong order."], "values": {"is_altermagnet": false, "largest_spin_moment_within_a_sphere_μB": 2.28, "best_other_order_less_best_altermagnet_meV_per_magnetic_atom": -133}, "structure": {"cell": {"a": 6.971, "c": 3.801}, "sites": [["Zr", "4g", 0.1759, 0.6759, 0], ["V", "2b", 0, 0, 0.5], ["Ga", "4h", 0.3737, 0.8737, 0.5]], "relaxed_in": "r²SCAN", "starting_structure": "a calculated one from the Alexandria database"}, "ground_state": {"method": "r²SCAN", "program": "dft", "energy_above_hull_meV_per_atom": 0, "magnetic_order": "antiferromagnetic"}, "notes_on_the_results": {"notes": ["It isn't an altermagnet, since a translation takes one spin's atoms to the other's, which makes the two spins' bands the same at every k-point. Of the orders that were searched, the best altermagnet lies 133 meV per V higher. That compares the best order of each sort on the structure and k-points of the search's rougher runs, and so leaves out what each gains by relaxing."]}}